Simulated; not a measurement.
{"formula": "Li3InH6", "space_group": "P2_1/c", "property": "refractive index and optical absorption", "method": {"name": "r²SCAN by independent particles, moved to HSE06's gap, without excitons, local fields, phonons or spin–orbit coupling", "program": "dft", "known_error": "In our tests on 54 crystals with direct gaps over 1.2 eV, it missed the refractive index measured below the gap by 3% on average, while Abbe numbers were about a quarter too high, and absorption near the edge was often only half the measured."}, "notes": ["The onsets share the error of HSE06's gap. In our tests on 150 semiconductors to which it gave 1 to 4 eV, HSE06 missed the measured gap by 0.3 eV on average, and was up to about 1 eV too narrow in ionic ones.", "The remaining notes are on the crystal's structure and ground state.", "The gap in r²SCAN is typically 20 to 30% too narrow, by our tests."], "values": {"refractive_index_at_long_wavelengths": 2.02, "electronic_permittivity": 4.07, "refractive_index_at_589_nm": 2.09, "refractive_index_at_589_nm_by_polarisation": {"along b": 2.05, "at 27° from a": 2.11, "at 61° from c": 2.12}, "birefringence_at_long_wavelengths": 0.058, "birefringence_at_589_nm": 0.068, "abbe_number": 19, "onset_of_direct_absorption_at_1_per_μm_eV": 3.99, "onset_above_band_gap_eV": 0.34, "onset_of_direct_absorption_at_10_per_μm_eV": 4.65, "direct_absorption_at_589_nm_per_μm": 0, "efficiency_of_an_ideal_solar_cell_0.5_μm_thick_by_direct_absorption_percent": 0.0}, "structure": {"cell": {"a": 4.973, "b": 5.133, "c": 9.063, "beta": 124.4}, "sites": [["Li", "2a", 0, 0, 0], ["Li", "4e", 0.2216, 0.0527, 0.7139], ["In", "2d", 0.5, 0, 0.5], ["H", "4e", 0.1265, 0.0934, 0.2641], ["H", "4e", 0.2053, 0.6773, 0.0384], ["H", "4e", 0.4253, 0.1932, 0.1033]], "relaxed_in": "r²SCAN", "starting_structure": "a guess, made by putting other elements into a known structure and scaling its cell"}, "ground_state": {"method": "r²SCAN", "program": "dft", "energy_above_hull_meV_per_atom": 125, "magnetic_order": "none"}, "notes_on_the_results": {"notes": ["Every transition is moved up by 0.58 eV, which makes the least direct gap 3.90 eV, as in HSE06. The band gap in HSE06 is 3.66 eV, and without phonons nothing is absorbed between the two.", "The transition across r²SCAN's least direct gap, at Γ, is forbidden or nearly so: its Kane energy 2|p|²/m is under 0.01 eV. The first transition at that point whose mean Kane energy is 1 eV or more lies 1.71 eV higher.", "Some polarisation reaches 1 per μm at 3.97 eV, and at 4.50 eV all of them do, a spread of 0.54 eV. The first polarisation lies along b and the last at 49° from a, 90° apart.", "Up to 11 eV, the mean ε₂, smoothed by 0.1 eV, has a peak of 11 at 6.5 eV."]}, "run_times": {"this_property": ["HSE06 single point with band energies (20 atoms, 36 k-points, bands at 10 k-points): 13 s on 16 vCPUs (Intel Xeon).", "r²SCAN single point with independent-particle optics (20 atoms, 90 k-points, 45-point k-mesh for the optics, 76 bands, k·p interpolation between the k-points): 48 s on 4 vCPUs (Intel Xeon).", "r²SCAN single point with independent-particle optics (20 atoms, 90 k-points, 1 k-point for the optics, 29 empty bands): 18 s on 4 vCPUs (Intel Xeon).", "Together these used 7.9 vCPU-minutes."]}}